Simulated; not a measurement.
{"formula": "ZrCo2RuB", "space_group": "P4/mmm", "property": "altermagnetism and spin splitting", "method": {"name": "r²SCAN", "program": "dft", "known_error": "Its classing of a given order agreed with a second analysis for all 137 antiferromagnets in our tests, so it is as sure as the calculated order and structure."}, "notes": ["The remaining notes are on the crystal's structure and ground state.", "r²SCAN puts the magnetic metals Cr, Fe and Co too low in energy beside many of their compounds, so one that has been made can seem unstable, most of all where that element is among its competing phases.", "r²SCAN can give a metal moments that are too large, or that the real one lacks, and can choose the wrong order."], "values": {"is_altermagnet": false, "largest_spin_moment_within_a_sphere_μB": 0.94}, "structure": {"cell": {"a": 3.9, "c": 4.066}, "sites": [["Zr", "1a", 0, 0, 0], ["Co", "2e", 0, 0.5, 0.5], ["Ru", "1c", 0.5, 0.5, 0], ["B", "1d", 0.5, 0.5, 0.5]], "relaxed_in": "r²SCAN", "starting_structure": "a calculated one from the Alexandria database"}, "ground_state": {"method": "r²SCAN", "program": "dft", "energy_above_hull_meV_per_atom": 116, "magnetic_order": "antiferromagnetic"}, "notes_on_the_results": {"notes": ["In the calculated order, spins are parallel out to 3.90 Å, and opposed in all of the Co–Co pairs at 4.07 Å and in all at 4.91 Å. The real crystal's pattern can be another.", "It isn't an altermagnet, since a translation takes one spin's atoms to the other's, which makes the two spins' bands the same at every k-point. None of the orders that were searched is one."]}}